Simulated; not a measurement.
{"material": "amorphous Si₃₂As₂₄Se₄₄", "nominal_atomic_percent": {"As": 24.0, "Se": 44.0, "Si": 32.0}, "how_its_cells_were_made": "A learned potential (a NEP) cooled 6 melts of about 100 atoms (starting temperature 1200 K) at 0.7 K/ps, under 0.3 GPa, and another, PET-MAD, annealed them. VASP, in r²SCAN+rVV10 without spin, then relaxed each glass's atoms and volume at 0 K. The melts were cooled under a load, which was chosen to bring six trial glasses near their measured densities. So fast a quench leaves more disorder than a real glass has, and the composition may really crystallise or unmix.", "cell": "Number 4 of 6. One cell's values scatter about the glass's.", "atoms_in_the_cell": {"As": 24, "Se": 44, "Si": 32}, "structure": {"method": "A learned potential's quench, last relaxed in r²SCAN+rVV10 by our DFT code.", "cubic_cell_side_angstrom": 14.23, "positions_angstrom": {"As": [[0.29, 0.52, 2.49], [9.32, 0.87, 4.59], [13.08, 0.99, 13.12], [7.87, 8.01, 11.24], [9.1, 11.66, 10.24], [6.07, 9.57, 11.88], [1.82, 13.84, 11.21], [3.0, 0.74, 7.79], [6.34, 7.1, 9.47], [11.57, 2.6, 2.16], [4.04, 2.95, 7.28], [12.23, 12.5, 12.04], [6.17, 10.54, 8.36], [4.81, 13.78, 6.29], [10.15, 3.48, 8.06], [11.75, 1.44, 4.69], [3.19, 13.1, 4.43], [4.33, 11.55, 2.89], [3.8, 0.81, 10.26], [11.02, 13.37, 4.28], [9.33, 9.26, 9.65], [2.09, 10.42, 2.52], [14.0, 2.94, 2.13], [4.78, 9.04, 9.82]], "Se": [[8.8, 12.4, 1.66], [3.29, 4.92, 10.68], [13.99, 8.85, 7.65], [12.99, 7.71, 0.68], [13.92, 12.37, 5.57], [5.19, 8.19, 4.66], [12.41, 0.62, 7.2], [13.81, 6.76, 4.48], [8.87, 5.74, 0.22], [1.31, 6.68, 12.78], [10.3, 0.91, 10.23], [6.77, 2.24, 9.89], [12.56, 4.32, 12.99], [6.26, 5.29, 2.47], [5.57, 12.5, 9.63], [12.33, 11.18, 1.68], [0.64, 9.99, 10.99], [8.67, 0.14, 6.82], [6.26, 3.01, 13.61], [10.08, 5.56, 3.66], [1.48, 6.11, 7.86], [8.44, 7.96, 6.31], [2.98, 5.49, 4.56], [2.02, 3.0, 13.22], [3.94, 0.22, 0.76], [5.22, 6.52, 13.27], [1.91, 9.47, 4.75], [11.4, 6.22, 7.2], [0.54, 3.19, 5.69], [0.67, 2.94, 9.5], [2.63, 8.25, 1.61], [2.94, 11.29, 13.65], [2.44, 11.32, 7.83], [11.49, 9.69, 5.38], [3.77, 2.37, 3.4], [9.01, 4.46, 11.46], [8.34, 4.26, 6.71], [10.15, 9.55, 13.27], [11.95, 6.91, 11.15], [9.41, 1.13, 13.73], [12.32, 11.88, 8.75], [8.27, 8.58, 2.43], [6.65, 13.16, 12.95], [7.29, 11.06, 4.89]], "Si": [[10.06, 11.68, 12.42], [6.82, 3.82, 11.52], [0.84, 10.4, 13.25], [14.07, 2.91, 13.98], [1.01, 5.46, 5.7], [4.53, 11.44, 6.9], [9.53, 6.02, 5.85], [1.73, 11.51, 5.69], [7.39, 8.82, 4.5], [2.46, 4.17, 8.67], [13.27, 6.47, 13.0], [9.01, 2.76, 9.95], [2.79, 3.32, 5.27], [12.91, 10.71, 6.88], [12.6, 7.84, 6.12], [12.7, 10.64, 10.69], [6.63, 5.11, 0.21], [0.25, 13.91, 0.24], [13.4, 11.88, 14.02], [2.36, 13.53, 13.54], [6.96, 11.67, 11.23], [5.03, 10.44, 4.85], [10.99, 13.08, 1.93], [8.34, 6.3, 2.36], [1.88, 1.95, 11.16], [11.4, 0.85, 0.62], [5.44, 5.66, 11.11], [10.41, 1.14, 7.91], [0.91, 8.31, 0.08], [2.64, 0.56, 2.64], [11.09, 9.02, 11.22], [8.79, 13.16, 13.75]]}}, "density": {"method": "The volume that VASP's r²SCAN+rVV10 gave after the learned potential's quench.", "known_error": "It was about 4% under the measured density in 32 chalcogenide glasses and films.", "g_per_cm3": 3.56}, "thermal_conductivity": {"method": "Calculated by the harmonic theory of Allen and Feldman, in r²SCAN+rVV10 without spin, by our plane-wave PAW DFT code. That relaxed the cell's atoms again at its volume, to 0.003 eV/Å, and found its force constants by perturbation theory, at 300 eV and Γ. They were interpolated to 4×4×4 wavevectors, with the long-ranged forces of the Born charges. A mode's diffusivity sums its couplings to the others by the heat flux, and we gave that sum's delta function a Gaussian's standard deviation of 0.53 meV, which is four spacings of the lower half of the modes. The modes have Bose–Einstein statistics, and the structure is frozen at every temperature. Anharmonicity, the long free paths of sound waves, any electrons' heat and a film's interfaces are left out.", "known_error": "It usually reads low, and it failed its check on changes. For about 35 chalcogenide glasses and films at room temperature, it gave a median of about 0.75 of the measured value, and 0.6 to 1.15 for eight in ten. Most bulk selenides read about 0.7, as did Ge₂Sb₂Te₅, the best-measured film, while one laboratory's films and two Te-rich glasses mostly read high. It followed the changes among bulk Ge–Ga–Se glasses, but among like tellurides it did worse than assuming none. Other temperatures are unchecked, and many such glasses soften or crystallise below 600 K.", "at_300_k_w_per_m_k": 0.168, "along_x_y_and_z_at_300_k_w_per_m_k": [0.128, 0.174, 0.201], "by_temperature_w_per_m_k": {"100 K": 0.141, "150 K": 0.154, "200 K": 0.161, "250 K": 0.165, "300 K": 0.168, "400 K": 0.171, "500 K": 0.172, "600 K": 0.173}}, "dielectric_response": {"method": "Perturbation theory in r²SCAN+rVV10 by our DFT code, on one shifted k-point, with the ions' part from the harmonic modes at Γ. One soft mode can dominate that part in a cell.", "known_error": "These weren't checked against measurements, and defect levels in a quenched cell's gap can inflate them. In 99 chalcogenide cells the electronic constant was a median 6% above that of a method in VASP, and the static one 9%.", "electronic_dielectric_constant": 6.37, "static_dielectric_constant": 8.86, "mean_born_charges_e": {"As": -0.11, "Se": -1.3, "Si": 1.88}}, "run_times": ["r²SCAN+rVV10 relaxation, perturbation theory with a field and Allen–Feldman sums in our DFT code (100 atoms): 789 s on 16 vCPUs (AMD EPYC)."]}